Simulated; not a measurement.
{"formula": "TmPt2", "space_group": "Fd-3m", "property": "orbital make-up of the electronic states", "method": {"name": "r²SCAN, with Löwdin's projections of the states", "program": "our DFT code", "known_error": "In our tests on 61 crystals, our DFT code and VASP agreed within 0.05 eV on a centre and 1 point on a share nine times in ten, but another choice of orbitals often changes a share by 10 to 60% of itself, and typically moves a centre by 0.1 eV, or by 0.3 for an early metal's d and 0.7 for a metal's p."}, "notes": ["Our DFT code projects the states on free atoms' orbitals, made orthogonal by Löwdin's method, and our own script averages over energy, so counts and shares are approximate.", "A shell's centre is the mean energy of the middle 80% of its filled states, over all its element's atoms, and its marks are the means around their 10% and 90% points. Its count includes its share of the bonds, so a formally empty shell has one too.", "Energies are from the Fermi level, and states are counted down to −12 eV, or −17 for Tm 5d. A shell may have gaps between its marks, so its centre is a mean and needn't be a level. Weight in a distant band can pull a mark far out, and the centre too.", "Densities of states are of both spins, and are converged to about 5%, except beside narrow peaks and in dips. Those at the Fermi level are averaged over about 0.1 eV, so beside a steep edge they take in its tail.", "The rest of the states lies in shells that aren't named, such as most elements' outer s, or in no orbital, as between the atoms. Most metals' empty p shells aren't projected on, so their neighbours' counts and shares take in part of that weight.", "The d shell of Tm is wide enough to take in part of the neighbours' states, so its weight in the filled states and at the Fermi level can be too high.", "These states are calculated without spin–orbit coupling, which would split Pt 5d.", "The remaining notes are on the crystal's structure and ground state.", "Tm is calculated as trivalent, with its 4f electrons held in the core, so their moment and levels are left out. Its PAW file is pslibrary's, regenerated with an added f projector that was set by agreement with VASP.", "The ground state's values with spin–orbit coupling are our DFT code's without it, plus the changes that VASP finds in r²SCAN, since our DFT code can't add it with our PAW files that hold 4f electrons in the core."], "structure": {"origin_choice": 2, "cell": {"a": 7.585}, "sites": [["Tm", "8a", 0.125, 0.125, 0.125], ["Pt", "16d", 0.5, 0.5, 0.5]], "relaxed_in": "r²SCAN", "starting_structure": "a measured one from the Crystallography Open Database"}, "values": {"filled_shells": {"Tm 5d": {"electrons_per_atom": 2.1, "centre_eV": -3.23, "lower_mark_eV": -6.1, "upper_mark_eV": -0.4}, "Pt 5d": {"electrons_per_atom": 8.9, "centre_eV": -3.72, "lower_mark_eV": -5.9, "upper_mark_eV": -1.4}}, "states_at_the_fermi_level_per_eV_per_atom": 0.56, "mean_states_per_eV_per_atom_in_ranges_from_the_fermi_level": {"−1.5 to 0 eV": 0.6, "−0.3 to 0 eV": 0.51, "0 to 0.3 eV": 0.58, "0 to 1.5 eV": 0.46}, "shares_at_the_fermi_level_percent": {"Pt 5d": 35, "Tm 5d": 34, "the rest": 31}, "states_at_the_fermi_level_per_eV_per_atom_of_its_element": {"Tm 5d": 0.57, "Pt 5d": 0.29}}, "ground_state": {"method": "r²SCAN", "program": "our DFT code", "energy_above_hull_meV_per_atom": 76, "magnetic_order_without_4f_moments": "none"}, "notes_on_the_results": {"notes": ["Within 1.5 eV of the Fermi level the density of states, per eV and atom and averaged over about 0.1 eV, is highest (1.09) at the upper end of that range. Within 1.5 eV of the Fermi level it is lowest (0.18) at +0.90 eV."]}, "run_times": {"this_property": ["Our DFT code, r²SCAN single point with density of states (6 atoms, 8×8×8 k-mesh, 15×15×15 k-mesh for the density of states): 16 s on 4 vCPUs (AMD EPYC)."]}}